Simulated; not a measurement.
{"formula": "BaYAgS3", "space_group": "C2/m", "property": "Bader charges", "method": {"name": "r²SCAN+rVV10, with Bader's analysis of the density", "program": "our DFT code", "known_error": "In our tests on over 100 crystals, our DFT code's and VASP's mean charges of an element differed by 0.01 e in the median, and by about 0.3 e at most, in perchlorates, where our DFT code's match a calculation with all the electrons."}, "notes": ["Sites are numbered by element in the order of the structure's list, and are given only where an element's atoms differ by 0.05 e or more.", "A Bader charge is not an oxidation state: in a salt it's usually smaller, and in an alloy it also counts how the atoms share the space.", "Our own script averages the atoms' charges, and gives any maximum of the density on a bond between two like atoms of a non-metal or metalloid to those atoms.", "The remaining notes are on the crystal's structure and ground state.", "r²SCAN+rVV10 puts Cu's and Ag's filled d levels too high, so such a compound's gap is typically 0.6 to 1.1 eV too narrow, and can close."], "caution": "The crystal's structure or ground state is in some doubt; see the notes after the results.", "values": {"mean_charges_e": {"Ag": 0.37, "Ba": 1.47, "Y": 2.04, "S": -1.29}, "charges_of_unlike_sites_e": {"S1": -1.18, "S2": -1.12, "S3": -1.39, "S4": -1.33}, "mean_basin_volumes_Å3": {"Ag": 21.1, "Ba": 25.6, "Y": 14.5, "S": 28.4}}, "structure": {"cell": {"a": 17.456, "b": 4.042, "c": 8.522, "beta": 103.05}, "sites": [["Ag", "4i", 0.0185, 0, 0.71], ["Ba", "4i", 0.3648, 0, 0.93], ["Y", "4i", 0.3363, 0, 0.4186], ["S", "2a", 0, 0, 0], ["S", "2d", 0, 0.5, 0.5], ["S", "4i", 0.1737, 0, 0.3681], ["S", "4i", 0.1765, 0, 0.8041]], "relaxed_in": "r²SCAN+rVV10", "starting_structure": "a calculated one from the Open Quantum Materials Database"}, "ground_state": {"method": "r²SCAN+rVV10", "program": "our DFT code", "energy_above_hull_meV_per_atom": 17, "magnetic_order": "none"}, "notes_on_the_results": {"notes": ["The remaining notes are on the crystal's structure and ground state.", "The crystal lies 17 meV per atom above another structure of this formula, one from OQMD in space group Cmcm."]}, "run_times": {"this_property": ["Our DFT code, r²SCAN+rVV10 single point with Bader charges (12 atoms, 162 k-points): 11 s on 16 vCPUs (AMD EPYC)."]}}